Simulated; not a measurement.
{"formula": "Gd2MgO2Se2", "space_group": "P4_2/nmc", "property": "magnetic ground state among collinear orders", "method": {"name": "r²SCAN", "program": "dft", "known_error": "On compounds whose moments are Gd's in our tests, it told rightly whether a magnet has a net moment or is an antiferromagnet in 74 of 88, and gave a net moment to 14 of the 68 antiferromagnets. Its competing phases and elements may have used any of our builds. Put on one zero, their energies agreed within 0.13 meV per atom in nine of ten, but about one magnetic run in fifty ended in another state."}, "notes": ["The moments are spins alone, and a site's is that within a sphere whose radius is about 0.4 of its atom's shortest bond.", "The gap in r²SCAN is typically 20 to 30% too narrow, by our tests."], "caution": "Some of these results are doubtful; see the notes after them.", "values": {"magnetic_order": "antiferromagnetic", "kind_of_order_is_decided_in_this_method": true, "net_moment_μB_per_formula_unit": 0.0, "site_moments_μB": {"Gd": [6.85, -6.85]}, "list_of_orders": [{"order": "the ground state's order (spins opposed in all of the Gd–Gd pairs at 3.60 Å, none at 3.90 Å and all at 7.40 Å)", "energy_meV_per_magnetic_atom": -4.8}, {"order": "spins opposed in all of the Gd–Gd pairs at 3.60 Å, none at 3.90 Å and none at 7.40 Å", "energy_meV_per_magnetic_atom": -4.8}, {"order": "spins opposed in half of the Gd–Gd pairs at 3.60 Å, all at 3.90 Å and half at 7.40 Å", "energy_meV_per_magnetic_atom": -4.4}, {"order": "spins opposed in half of the Gd–Gd pairs at 3.60 Å, half at 3.90 Å and half at 7.40 Å", "energy_meV_per_magnetic_atom": -3.4}, {"order": "parallel spins", "energy_meV_per_magnetic_atom": 0}]}, "structure": {"origin_choice": 2, "cell": {"a": 3.898, "c": 18.356}, "sites": [["Gd", "4d", 0.25, 0.25, 0.0629], ["Mg", "2a", 0.75, 0.25, 0.75], ["O", "4c", 0.75, 0.25, 0.5007], ["Se", "4d", 0.25, 0.25, 0.3421]], "relaxed_in": "r²SCAN", "starting_structure": "a calculated one, made by putting other elements into a structure from the Materials Project or the Crystallography Open Database and relaxing it with the learned potential PET-OMat"}, "ground_state": {"method": "r²SCAN", "program": "dft", "energy_above_hull_meV_per_atom": 29}, "notes_on_the_results": {"notes": ["By their coarse meshes of k-points, the list's energies can be several meV off.", "Spins are opposed in all of the Gd–Gd pairs at 3.60 Å and in none at 3.90 Å. The spins form alternating (001) layers, 2.3 to 6.9 Å apart.", "This is the lowest state found from seven collinear starts. The list's distances and energies, per Gd, are from rougher runs with fewer k-points, on the structure relaxed from parallel spins. With the full k-points, and relaxed only where that promised a gain, this state lies 4.8 meV per Gd below parallel spins. Relaxing this order promised next to no gain, so its structure is the one to which the parallel start relaxed. The list leaves out further states, from −2.4 up."]}}